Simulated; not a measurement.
{"formula": "YScRuO6", "space_group": "P-31c", "property": "dielectric response", "method": {"name": "PBEsol+U (U = 3.5 eV on Ru) perturbation theory, at 0 K", "program": "dft", "known_error": "In our tests of PBEsol on magnetic insulators, nearly all with a U, the electronic permittivity was typically 17% above the measured one (17 crystals, whose mean errors ran from 5 to 40%), and the static one typically 15% off, mostly too high, and at worst by about 43% (19, many measured at room temperature), but no tested crystal had a moment on a 4d or 5d metal."}, "notes": ["HSE06, or a U, can also open a gap in a crystal that is really a metal, and an insulator's response then doesn't apply to it.", "The remaining notes are on the crystal's structure and ground state.", "Without a U, r²SCAN can turn an insulating oxide or halide with moments into a metal.", "r²SCAN can give a metal moments that are too large, or that the real one lacks, and can choose the wrong order."], "caution": "Some of these results are doubtful; see the notes after them.", "values": {"static_permittivity": null, "electronic_permittivity": null, "ionic_permittivity": null, "refractive_index": null, "principal_refractive_indices": null, "birefringence": null, "reflectance_below_the_gap": null, "electronic_polarisability_Å3_per_formula_unit": null, "static_permittivity_tensor": null, "electronic_permittivity_tensor": null, "born_charges_e": null, "infrared_active_frequencies_cm-1": null, "permittivity_that_each_adds": null, "other_optical_frequencies_cm-1": null, "highest_polar_longitudinal_frequency_cm-1": null}, "structure": {"cell": {"a": 5.228, "c": 9.568}, "sites": [["Y", "2b", 0, 0, 0], ["Sc", "2c", "1/3", "2/3", 0.25], ["Ru", "2d", "2/3", "1/3", 0.25], ["O", "12i", 0.0254, 0.3681, 0.6379]], "relaxed_in": "r²SCAN", "starting_structure": "a calculated one from the Alexandria database"}, "ground_state": {"method": "r²SCAN", "program": "dft", "energy_above_hull_meV_per_atom": 84, "magnetic_order": "ferromagnetic"}, "notes_on_the_results": {"notes": ["No permittivity is given. In r²SCAN the gap is under 0.3 eV, so the crystal was relaxed again in PBEsol+U, with a U of 3.5 eV on Ru. These results are for that crystal, and the structure that is given is the one from which it began. The new cell is 1.2% smaller. In PBEsol+U the crystal has no gap, so it screens a steady field completely.", "The crystal has no gap in r²SCAN, and a separate run found one of 0.30 eV in HSE06.", "The remaining notes are on the crystal's structure and ground state.", "The Ru ions lie on a symmetry axis and, by a rough count from the net moment, may have their d level partly filled. Uniform strains that split it led to no clearly lower state, but no run started from a Jahn–Teller distortion that alternates from ion to ion. So r²SCAN could have missed a gap that needs such a distortion, or an order of the orbitals or charges.", "The ground state leaves out spin–orbit coupling, which is strong on Ru, and can change or remove the moments, and with them the order and any gap."]}, "run_times": {"this_property": ["PBEsol+U single point, 12 runs (18 atoms, spin-polarised): from 9 s (32 k-points, light settings) to 30 s (48 k-points) on 4 vCPUs (Intel Xeon), summing to 3.9 min.", "PBEsol+U single point (18 atoms, 600 k-points, spin-polarised): 13 s on 16 vCPUs (Intel Xeon).", "PBEsol+U search for the lowest filling of the orbitals, 2 runs (18 atoms, 12 k-points, spin-polarised, light settings): 8 to 94 s each on 4 vCPUs (Intel Xeon).", "PBEsol+U relaxation (18 atoms, 196 k-points, spin-polarised, 6 steps): 17 s on 16 vCPUs (Intel Xeon).", "PBEsol+U single point with band energies, 2 runs (18 atoms, 600 k-points, spin-polarised): 14 s (bands at 15 k-points) and 34 s (bands at 144 k-points) on 16 vCPUs (Intel Xeon).", "Together these used 43 vCPU-minutes."]}}